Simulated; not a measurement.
{"formula": "Ca2MgPt3Zn4", "space_group": "P-4m2", "property": "relaxed structure and formation energy", "method": {"name": "r²SCAN", "program": "our DFT code", "known_error": "On alloys and other crystals with few anions or none in our tests, it missed measured formation enthalpies by 0.05 eV per atom and volumes by 1.5% on average. Its competing phases and elements may have used any of our builds. Put on one zero, their energies agreed within 0.13 meV per atom in nine of ten, but about one magnetic run in fifty ended in another state."}, "notes": ["A learned potential took the relaxation's first steps, and DFT finished it. No distortion of lower symmetry was looked for, except any that an order of spins or orbitals brings, so the crystal may be unstable against one.", "The values with spin–orbit coupling rest on a further run, with no atom moved. All the others leave it out. In our tests on six compounds, our DFT code and VASP differed by 0.01 eV per atom on average in the coupling's effect on the formation energy.", "The hull is built from a list of measured and predicted phases of these elements, in the same method. Most of those were relaxed by a learned potential and then loosely by DFT, which in a few left the potential's cell as it was.", "In our tests the cohesive energies of 22 transition metals missed by 0.4 eV per atom on average, and a compound carries its elements' errors in proportion.", "The states at the Fermi level are averaged over about 0.1 eV.", "A label such as Pt1 counts that element's sites, in the structure's order.", "Our list of phases has no other structure of this formula, so none was compared."], "values": {"formation_energy_eV_per_atom": -0.682, "energy_above_hull_meV_per_atom": 60, "cohesive_energy_eV_per_atom": 3.56, "band_gap_eV": 0.0, "states_at_fermi_level_per_eV_per_atom": 0.35, "unenhanced_sommerfeld_coefficient_mJ_per_K2_per_mol_of_atoms": 0.81, "density_g_per_cm3": 8.41, "volume_Å3_per_atom": 18.77, "magnetic_order": "none", "formation_energy_with_spin_orbit_eV_per_atom": -0.656, "band_gap_with_spin_orbit_eV": 0.0, "states_at_fermi_level_with_spin_orbit_per_eV_per_atom": 0.36, "dimensions_of_bonding": 3, "is_polar": false, "nearest_neighbours_Å": {"Pt–Zn": 2.5, "Mg–Zn": 2.64, "Ca–Pt": 3.04}, "neighbours": {"Ca": "6 Pt (4 at 3.04 and 2 at 3.71 Å), 8 Zn (4 at 3.16 and 4 at 3.37 Å) and 2 Mg at 3.71 Å", "Mg": "4 Zn at 2.64 Å and 4 Pt at 2.84 Å", "Pt1": "4 Zn at 2.64 Å, 4 Mg at 2.84 Å and 4 Ca at 3.71 Å", "Pt2": "5 Zn (1 at 2.50 and 4 at 2.57 Å) and 4 Ca at 3.04 Å", "Zn1 and Zn2": "4 Pt at 2.57 Å, 4 Zn at 2.84 Å and 4 Ca at 3.37 Å [distorted cuboctahedron]", "Zn3": "3 Pt (1 at 2.50 and 2 at 2.64 Å), 2 Mg at 2.64 Å and 4 Ca at 3.16 Å"}, "lowest_mixture_of_other_formulas": [{"formula": "CaPtZn", "space_group": "Pnma", "share_of_atoms": 0.5, "formation_energy_eV_per_atom": -0.862, "structure_is_by_analogy": true}, {"formula": "CaPt2Zn3", "space_group": "P6/mmm", "share_of_atoms": 0.2, "formation_energy_eV_per_atom": -0.729, "structure_is_by_analogy": true}, {"formula": "Mg2PtZn3", "space_group": "R-3m", "share_of_atoms": 0.2, "formation_energy_eV_per_atom": -0.485, "structure_is_from": "Alexandria"}, {"formula": "MgPtZn", "space_group": "Imma", "share_of_atoms": 0.1, "formation_energy_eV_per_atom": -0.683, "structure_is_by_analogy": true}], "energy_above_that_mixture_meV_per_atom": 60}, "structure": {"cell": {"a": 4.012, "c": 11.665}, "sites": [["Ca", "2g", 0, 0.5, 0.2673], ["Mg", "1a", 0, 0, 0], ["Pt", "1b", 0.5, 0.5, 0], ["Pt", "2g", 0, 0.5, 0.6383], ["Zn", "1c", 0.5, 0.5, 0.5], ["Zn", "1d", 0, 0, 0.5], ["Zn", "2g", 0, 0.5, 0.8526]], "relaxed_in": "r²SCAN", "before_relaxation": {"source": "a calculated one from the Alexandria database", "space_group": "P-4m2", "cell": {"a": 4.029, "c": 11.909}, "sites": [["Ca", "2g", 0, 0.5, 0.2696], ["Mg", "1a", 0, 0, 0], ["Pt", "1b", 0.5, 0.5, 0], ["Pt", "2g", 0, 0.5, 0.6393], ["Zn", "1c", 0.5, 0.5, 0.5], ["Zn", "1d", 0, 0, 0.5], ["Zn", "2g", 0, 0.5, 0.8516]]}}, "notes_on_the_results": {"notes": ["The formation energy is relative to fcc Ca, hcp Mg, fcc Pt and hcp Zn.", "No lower state came from starting with parallel or opposed spins."]}, "run_times": {"relaxation_and_ground_state": ["The learned potential PET-MAD, first guess at the structure, which DFT may not use (10 atoms): 11 s on 4 vCPUs (AMD EPYC).", "Our DFT code, r²SCAN single point, 10 runs (10 atoms): from 11 s (243 k-points, light settings) to 60 s (243 k-points, spin-polarised, light settings) on 4 vCPUs, summing to 4.5 min.", "Our DFT code, r²SCAN single point, 3 runs (20 atoms, spin-polarised, light settings): from 13 s to 18 s (both of those: 98 k-points) on 16 vCPUs, summing to 46 s.", "Our DFT code, r²SCAN relaxation (10 atoms, 196 k-points, 5 steps): 27 s on 4 vCPUs (AMD EPYC).", "Our DFT code, r²SCAN single point with band energies (10 atoms, 256 k-points, bands at 115 k-points): 14 s on 16 vCPUs (AMD EPYC).", "Our DFT code, r²SCAN single point with density of states (10 atoms, 147 k-points, 1,176-point k-mesh for the density of states): 32 s on 4 vCPUs (AMD EPYC).", "Our DFT code, r²SCAN+SOC single point with density of states (10 atoms, 147 k-points, 1,176-point k-mesh for the density of states): 36 s on 16 vCPUs (AMD EPYC).", "Together these used 48 vCPU-minutes."]}}